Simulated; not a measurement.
{"material": "PtPb₂ with Sb on 3 of 16 Pb sites", "family": "alloyed compounds of solder joints and wire bonds", "design": {"compound": "PtPb2", "pad_additive": "none", "pad_percent": 30, "solder_additive": "Sb", "solder_percent": 20}, "formula": "Pt8Pb13Sb3", "started_from": "a structure of the plain compound from a list of calculated crystals, which a learned potential may have relaxed", "space_group_of_that_start": "I4/mcm", "method": "r²SCAN, at 0 K, with the cell and atoms relaxed and without spin–orbit coupling", "check_against_measurements": {"summary": "For plain compounds the change of volume passed its check against diffraction, where differences between two missed by 1.6 percentage points (root mean square, 106 crystals), or 2.1 for those of Fe and Co (19). So did an additive's effect on it in alloys without Fe or Co, missing by 0.8 in 10 series. The heat was compared with calorimetry on 52 crystals, and on 11 additions, whose effects it missed by 3.7 kJ for each mole of atoms, against a bar of 2.5, and the energy above rivals is unchecked.", "properties": {"change of volume": {"bar": "missed, with an error in an additive's effect of 1.01 percentage points in alloys with Fe or Co, the only ones that missed, against a bar of 1 and 1.7 for predicting no change", "least_change_taken_as_resolved": "2.2 percentage points"}, "heat of reaction": {"bar": "missed, with an error in a change of 11 kJ for each mole of atoms, against a bar of 8 and 27 for predicting no change", "least_change_taken_as_resolved": "11.1 kJ/mol of atoms"}}}, "warnings": "The compound is in the lowest of the ordered structures that were tried, which isn't always the one that is known, and it may form only when hot or under pressure. Most measured compounds of Cu, Ni, Fe and Co give out more heat than is calculated, so a positive heat needn't mean that one doesn't form. The rivals are the elements and a list of binary compounds, calculated in the same way, with no solid solutions or ternary compounds. Phonons aren't tested.", "volume_change_on_forming_from_the_solid_elements_percent": -8.51, "heat_of_formation_kJ_per_mole_of_atoms": -16.61, "energy_above_its_rivals_kJ_per_mole_of_atoms": 10.89, "rivals_lowest_mixture_by_shares_of_the_atoms": {"PtPb": 0.361, "PtPb4": 0.451, "PtSb2": 0.188}, "largest_move_of_an_atom_on_relaxing_angstrom": 0.31, "largest_strain_of_the_cells_shape_percent": 2.6, "passes_the_test_of_stability": false, "test_of_stability": "On relaxing, no atom moves by over 0.6 Å and the cell's shape strains by at most 12%. The crystal also lies at most 5 kJ for each mole of atoms above its rivals, or, if the compound without additives already lies above its own rivals, at most 5 kJ more than that.", "volume_cubic_angstrom_per_atom": 23.72, "density_g_per_cm3": 13.475, "structure_before_relaxing": {"cell_angstrom": [[-4.9818, 5.8062, 4.9818], [4.9818, -5.8062, 4.9818], [4.9818, 5.8062, -4.9818]], "symbols": ["Pt", "Pt", "Pb", "Pb", "Pb", "Pb", "Pt", "Pt", "Pb", "Pb", "Pb", "Sb", "Pt", "Pt", "Pb", "Pb", "Pb", "Pb", "Pt", "Pt", "Sb", "Pb", "Pb", "Sb"], "fractional_positions": [[0.375, -0.0, 0.875], [0.125, -0.0, 0.625], [0.58948, 0.83948, 0.75], [0.75, 0.66052, 0.41052], [-0.0, 0.83948, 0.83948], [0.16052, 0.66052, 0.5], [0.625, 0.5, 0.625], [0.375, 0.5, 0.375], [0.83948, 0.33948, 0.5], [-0.0, 0.16052, 0.16052], [0.25, 0.33948, 0.58948], [0.41052, 0.16052, 0.25], [0.875, -0.0, 0.375], [0.625, -0.0, 0.125], [0.08948, 0.83948, 0.25], [0.25, 0.66052, 0.91052], [0.5, 0.83948, 0.33948], [0.66052, 0.66052, 0.0], [0.125, 0.5, 0.125], [0.875, 0.5, 0.875], [0.33948, 0.33948, -0.0], [0.5, 0.16052, 0.66052], [0.75, 0.33948, 0.08948], [0.91052, 0.16052, 0.75]]}, "structure_after_relaxing": {"cell_angstrom": [[-4.8329, 5.8069, 5.0713], [4.8329, -5.8069, 5.0713], [4.8329, 5.8069, -5.0713]], "symbols": ["Pt", "Pt", "Pb", "Pb", "Pb", "Pb", "Pt", "Pt", "Pb", "Pb", "Pb", "Sb", "Pt", "Pt", "Pb", "Pb", "Pb", "Pb", "Pt", "Pt", "Sb", "Pb", "Pb", "Sb"], "fractional_positions": [[0.37451, 0.03257, 0.90629], [0.12628, 0.03257, 0.65807], [0.58564, 0.83741, 0.74824], [0.75606, 0.6667, 0.41562], [-0.00714, 0.83043, 0.83757], [0.17106, 0.67106, 0.5], [0.61706, 0.48549, 0.61251], [0.37451, 0.46821, 0.34193], [0.84734, 0.34734, 0.5], [-0.00714, 0.15529, 0.16243], [0.25108, 0.34044, 0.58438], [0.41531, 0.15923, 0.25608], [0.87298, 0.00455, 0.38749], [0.61706, 0.00455, 0.13157], [0.08917, 0.83741, 0.25176], [0.25108, 0.6667, 0.91064], [0.4986, 0.8349, 0.3363], [0.66377, 0.66377, 0.0], [0.12628, 0.46821, 0.09371], [0.87298, 0.48549, 0.86843], [0.34571, 0.34571, 0.0], [0.4986, 0.1623, 0.6637], [0.75606, 0.34044, 0.08936], [0.90314, 0.15923, 0.74392]]}, "additives_sites": "One ordered arrangement, the lowest that the learned potential PET-MAD found on relaxing candidates. It also gave the starting volume.", "unused_percentage": "Where the design's additive is \"none\", nothing is added, and the percentage beside it has no effect.", "run_times": ["search of arrangements with the learned potential PET-MAD, 2 runs (24 atoms): 48 to 51 s each on 16 vCPUs (AMD EPYC, Intel Xeon).", "r²SCAN relaxation of the cell, 2 runs (24 atoms): 337 to 725 s each on 16 vCPUs (AMD EPYC, Intel Xeon).", "r²SCAN bands in the DFT code (24 atoms): 67 s on 16 vCPUs (AMD EPYC)."]}